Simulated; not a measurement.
{"formula": "Ag3FeV2O8", "space_group": "C2/c", "property": "magnetic ordering temperature, exchange couplings and magnons", "method": {"name": "r²SCAN+U (U = 2.5 eV on Fe and 1 eV on V) fit to collinear orders' energies, with a classical Monte Carlo", "program": "The DFT code and UppASD 6.0.2", "known_error": "On oxides and fluorides with a U it was mostly too low, and came within a quarter of the measured ordering temperature for 7 of 9 in our first test but only 1 of 11 in a second, where it gave 0.1 to 2 times the measured one, and it was far too high for a ferromagnetic iodide."}, "notes": ["These values belong to the calculated collinear order, which may well not be the real one, and another order would have others.", "The couplings are from the energies of collinear orders, with the relaxed crystal held. 14 runs were made, in cells of up to 56 atoms. The k-meshes have 15 to 30 points.", "The model leaves out anisotropy, which can hold a collinear order against a small gain.", "The Curie–Weiss temperature is much rougher than an ordering temperature, and can have the wrong sign where couplings compete.", "A coupling's neighbours are the number of such pairs that an atom of its first site has, on average.", "With the same couplings, quantum spins S would have mean-field and Curie–Weiss temperatures (S + 1)/S times as large as these classical ones.", "With a U the couplings and magnons may still be too strong. Classical spins order too low, which can hide that in the temperature.", "The remaining notes are on the crystal's structure and ground state.", "In our tests on oxides, the gap in r²SCAN with a U missed measured ones by 0.5 eV on average, and was about as often too wide as too narrow.", "r²SCAN+U can choose the wrong magnetic order, or give one to a crystal that really has none."], "caution": "Some of these results are doubtful; see the notes after them.", "values": {"neel_temperature_K": null, "mean_field_temperature_K": null, "curie_weiss_temperature_K": -17, "model_keeps_the_order": false, "magnon_bandwidth_meV": null, "mean_spins_with_what_they_induce_μB": {"Fe": 5.0}, "chief_couplings": [{"pair": "Fe–Fe", "distance_Å": 5.07, "neighbours": 2, "spins": "opposed", "J_meV": -0.83}, {"pair": "Fe–Fe", "distance_Å": 5.53, "neighbours": 4, "spins": "half opposed", "J_meV": -0.58}, {"pair": "Fe–Fe", "distance_Å": 7.24, "neighbours": 2, "spins": "opposed", "J_meV": -0.16}, {"pair": "Fe–Fe", "distance_Å": 8.75, "neighbours": 4, "spins": "half opposed", "J_meV": -0.02}, {"pair": "Fe–Fe", "distance_Å": 8.84, "neighbours": 4, "spins": "parallel", "J_meV": 0.0}]}, "structure": {"cell": {"a": 9.834, "b": 5.068, "c": 14.479, "beta": 95.15}, "sites": [["Ag", "4e", 0, 0.0375, 0.25], ["Ag", "8f", 0.1575, 0.444, 0.6484], ["Fe", "4a", 0, 0, 0], ["V", "8f", 0.1674, 0.4645, 0.8972], ["O", "8f", 0.0562, 0.1914, 0.8851], ["O", "8f", 0.1094, 0.3227, 0.4751], ["O", "8f", 0.1658, 0.1398, 0.0734], ["O", "8f", 0.1647, 0.3708, 0.2952]], "relaxed_in": "r²SCAN+U (U = 2.5 eV on Fe and 1 eV on V)", "starting_structure": "a measured one from the Crystallography Open Database"}, "ground_state": {"method": "r²SCAN+U", "program": "dft", "energy_above_hull_meV_per_atom": 0, "magnetic_order": "antiferromagnetic"}, "notes_on_the_results": {"notes": ["They are fitted to E = −Σ J e·e over pairs of unit vectors, so a positive J favours parallel spins. There are 6 couplings, out to 8.8 Å, which take in those of longer bonds. The fit misses the energies by 0.00 meV per spin, where those energies span 3.2 meV per spin.", "All of one atom's couplings add up to: Fe +1.98 meV. In such a sum each counts as positive where it favours this order. In the model, parallel spins lie 3.2 meV per spin above this order, with the structure held.", "Cooled in UppASD, the model ends in a spiral or canted state, 0.19 meV per spin below this order. That gain is 16.0% of the cooled state's energy. In that state the Fe–Fe pairs at 5.53 Å that are parallel in this order have a mean cosine of −0.35, and the Fe–Fe pairs at 5.53 Å that are opposed in this order have a mean cosine of −0.31.", "In a classical Monte Carlo (UppASD) the cooled state orders at 4.3 K, against 9.0 K in mean field. Since that state isn't the collinear order that was calculated, neither of its temperatures is given as a value."]}, "run_times": {"this_property": ["r²SCAN+U single point, 14 runs (spin-polarised): from 11 s (28 atoms, 30 k-points) to 48 s (56 atoms, 16 k-points) on 16 vCPUs (AMD EPYC), summing to 6.7 min.", "UppASD, classical Heisenberg Monte Carlo temperature scan with the model's ground state (4 spins and 32 couplings per cell, supercells of some thousands of spins): 33 s on 16 vCPUs (AMD EPYC).", "Together these used 1.9 vCPU-hours."]}}